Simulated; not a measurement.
{"formula": "VP4O12", "space_group": "C2/c", "property": "magnetic ordering temperature, exchange couplings and magnons", "method": {"name": "r²SCAN+U (U = 1 eV on V) fit to collinear orders' energies, with a classical Monte Carlo", "program": "The DFT code and UppASD 6.0.2", "known_error": "On oxides and fluorides with a U it was mostly too low, and came within a quarter of the measured ordering temperature for 7 of 9 in our first test but only 1 of 11 in a second, where it gave 0.1 to 2 times the measured one, and it was far too high for a ferromagnetic iodide."}, "notes": ["The couplings are from the energies of collinear orders, with the relaxed crystal held. 15 runs were made, in cells of up to 68 atoms. The k-meshes have 16 to 36 points.", "The magnons are from linear spin-wave theory without anisotropy.", "The Curie–Weiss temperature is much rougher than an ordering temperature, and can have the wrong sign where couplings compete.", "A coupling's neighbours are the number of such pairs that an atom of its first site has, on average.", "With the same couplings, quantum spins S would have mean-field and Curie–Weiss temperatures (S + 1)/S times as large as these classical ones.", "With a U the couplings and magnons may still be too strong. Classical spins order too low, which can hide that in the temperature.", "The remaining notes are on the crystal's structure and ground state.", "r²SCAN+U can choose the wrong magnetic order, or give one to a crystal that really has none.", "A U can give moments to a compound with one d electron that really has none, as it does the metal SrVO₃, and VO₂, whose ions really pair."], "values": {"neel_temperature_K": 2.3, "mean_field_temperature_K": 6.5, "curie_weiss_temperature_K": -5.3, "model_keeps_the_order": true, "magnon_bandwidth_meV": 3.7, "fastest_magnon_speed_km_per_s": 2.4, "slowest_magnon_speed_km_per_s": 0.47, "mean_spins_with_what_they_induce_μB": {"V": 1.0}, "chief_couplings": [{"pair": "V–V", "distance_Å": 5.13, "neighbours": 2, "spins": "opposed", "J_meV": -0.77}, {"pair": "V–V", "distance_Å": 6.34, "neighbours": 2, "spins": "opposed", "J_meV": 0.0}, {"pair": "V–V", "distance_Å": 7.15, "neighbours": 4, "spins": "parallel", "J_meV": 0.04}, {"pair": "V–V", "distance_Å": 7.43, "neighbours": 2, "spins": "opposed", "J_meV": 0.0}, {"pair": "V–V", "distance_Å": 8.18, "neighbours": 2, "spins": "parallel", "J_meV": 0.0}, {"pair": "V–V", "distance_Å": 8.84, "neighbours": 2, "spins": "opposed", "J_meV": 0.0}]}, "structure": {"cell": {"a": 11.736, "b": 8.18, "c": 10.103, "beta": 120.19}, "sites": [["V", "4e", 0, 0.0563, 0.25], ["P", "8f", 0.0026, 0.2563, 0.9758], ["P", "8f", 0.2055, 0.4826, 0.1867], ["O", "8f", 0.0225, 0.2274, 0.3946], ["O", "8f", 0.0235, 0.114, 0.8994], ["O", "8f", 0.1066, 0.3683, 0.6514], ["O", "8f", 0.1305, 0.3689, 0.0377], ["O", "8f", 0.1792, 0.05, 0.3269], ["O", "8f", 0.2363, 0.4059, 0.3307]], "relaxed_in": "r²SCAN+U (U = 1 eV on V)", "starting_structure": "a calculated one from the Materials Project"}, "ground_state": {"method": "r²SCAN+U", "program": "dft", "energy_above_hull_meV_per_atom": 19, "magnetic_order": "antiferromagnetic"}, "notes_on_the_results": {"notes": ["They are fitted to E = −Σ J e·e over pairs of unit vectors, so a positive J favours parallel spins. There are 6 couplings, out to 8.8 Å, which take in those of longer bonds. The fit misses the energies by 0.00 meV per spin, where those energies span 1.7 meV per spin.", "All of one atom's couplings add up to: V +1.68 meV. In such a sum each counts as positive where it favours this order. In the model, parallel spins lie 1.5 meV per spin above this order, with the structure held.", "In the model this order is stable against every small turn, so no spiral, canting or other order lies lower."]}, "run_times": {"this_property": ["r²SCAN+U single point, 15 runs (spin-polarised): from 14 s to 67 s (both of those: 68 atoms, 18 k-points) on 16 vCPUs, summing to 8.1 min.", "UppASD, classical Heisenberg Monte Carlo temperature scan with the model's ground state and spin waves (2 spins and 14 couplings per cell, supercells of some thousands of spins): 32 s on 16 vCPUs (AMD EPYC).", "Together these used 2.3 vCPU-hours."]}}